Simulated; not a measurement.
{"material": "amorphous La₀.₆Ta₀.₄O₁.₃₈N₀.₃₅ on GaN", "family": "amorphous insulators on GaN and silicon carbide", "design": {"channel": "GaN", "host": "La", "guest": "Ta", "share": 0.4, "nitrogen": 0.2}, "what": "one periodic stack of amorphous La₀.₆Ta₀.₄O₁.₃₈N₀.₃₅ and GaN(0001), with two interfaces", "formula": "Ga120La22Ta15H18N135O57", "method": "Quenched from the melt with the learned potential PET-MAD, and partly relaxed in r²SCAN with the channel's inner planes held. The barriers use this stack's line-up, HSE06 edges for the channel, and dielectric-dependent PBE0 edges for the vibrating glass. The channel is two mirrored halves, whose backs are capped with hydrogen and face each other across a gap.", "check_against_measurements": {"summary": "Barriers for holes were compared with 18 photoemission values from three groups, mostly of simple oxides on GaN. A change of insulator within one group's values was 0.63 eV off, against 1.03 eV for predicting no change, but among the metal oxides alone it was hardly better than predicting no change. Barriers for electrons failed the same check (1.6 eV off, no better than no change), and oxynitrides, the interface's own dipole and the other properties are unchecked.", "properties": {"barrier for holes": {"bar": "missed, with an error in a change of 0.63 eV, where 0.5 was allowed and predicting no change gives 1.03", "least_change_taken_as_resolved": "0.65 eV"}}, "failed": {"barrier for electrons": "an error in a change of 1.63 eV, against a bar of 0.50 and 1.60 for predicting no change"}}, "known_limit": "Against 12 measured cases on GaN and SiC, ten of this method's conduction edges were within about 0.8 eV, as often high as low. MgO's was about 3 eV too low, and that of an oxide of Al and Ti 1.5 eV too high. So a change in the barrier for electrons between insulators was no better than predicting none.", "caveats": ["By our own rule, a cell is partly crystallised if its cations' strongest Bragg peak is over half a perfect crystal's. Glassy ones have 0.15 to 0.4 of it, and some lie between.", "The hybrid's gaps of these glasses can miss those of real films by about 2 eV either way. Silica's is 9.9 eV against a measured 8.9 (Afanas'ev and Stesmans, 2000), and MgO's barriers on GaN are 2.3 eV for holes and 0.1 for electrons, against a measured 1.2 and 2.8 (Supardan and colleagues, 2019)."], "against_photoemission": "This very pair wasn't compared. In the check's La₂O₃ on GaN, the barrier for holes is 0.97 eV below one group's measured value. Nitrogen moves the valence edge, and this design may miss by another amount.", "quench_ps": 13.8, "partly_crystallised": false, "strongest_bragg_peak_of_the_cations": 0.27, "barriers_ev": {"electrons": 1.469, "holes": -0.123}, "r2scan_gap_at_one_k_point_ev": 1.166, "largest_force_left_ev_angstrom": 0.33, "structure_from_learned_potential": {"lattice_angstrom": [[9.567, 5.524, 0.0], [-9.567, 5.524, 0.0], [0.0, 0.0, 46.797]], "sites_fractional": [["Ga", 0.0048, 0.4988, 0.5993], ["Ga", 0.1715, 0.828, 0.6002], ["Ga", 0.0078, 0.9927, 0.6], ["Ga", 0.1636, 0.3232, 0.598], ["Ga", 0.3345, 0.6633, 0.6006], ["Ga", 0.3296, 0.1578, 0.599], ["Ga", 0.502, 0.4982, 0.6022], ["Ga", 0.6656, 0.8337, 0.603], ["Ga", 0.5069, 0.0052, 0.6019], ["Ga", 0.6688, 0.3289, 0.5918], ["Ga", 0.8349, 0.6616, 0.6029], ["Ga", 0.8357, 0.1647, 0.5905], ["N", 0.1697, 0.6628, 0.5853], ["N", 0.3367, 0.9959, 0.5859], ["N", 0.1671, 0.1596, 0.5846], ["N", 0.3338, 0.4937, 0.5867], ["N", 0.5022, 0.8344, 0.5871], ["N", 0.4998, 0.3288, 0.587], ["N", 0.6692, 0.6666, 0.5882], ["N", 0.8381, 0.9969, 0.5875], ["N", 0.67, 0.1642, 0.5828], ["N", 0.8355, 0.4974, 0.5857], ["N", 0.0004, 0.8247, 0.5863], ["N", 0.0013, 0.3329, 0.5845], ["Ga", 0.1682, 0.6673, 0.5441], ["Ga", 0.3335, 0.9987, 0.5444], ["Ga", 0.1665, 0.1653, 0.5434], ["Ga", 0.3341, 0.5002, 0.5447], ["Ga", 0.5003, 0.8335, 0.5452], ["Ga", 0.4977, 0.3332, 0.5436], ["Ga", 0.6673, 0.6668, 0.5456], ["Ga", 0.8336, 0.9962, 0.5437], ["Ga", 0.6648, 0.1646, 0.5413], ["Ga", 0.8357, 0.5024, 0.5434], ["Ga", 0.0003, 0.8316, 0.5446], ["Ga", 0.0022, 0.3358, 0.5426], ["N", 0.0, 0.5, 0.5304], ["N", 0.1667, 0.8333, 0.5304], ["N", 0.0, 0.0, 0.5304], ["N", 0.1667, 0.3333, 0.5304], ["N", 0.3333, 0.6667, 0.5304], ["N", 0.3333, 0.1667, 0.5304], ["N", 0.5, 0.5, 0.5304], ["N", 0.6667, 0.8333, 0.5304], ["N", 0.5, 0.0, 0.5304], ["N", 0.6667, 0.3333, 0.5304], ["N", 0.8333, 0.6667, 0.5304], ["N", 0.8333, 0.1667, 0.5304], ["Ga", 0.0, 0.5, 0.4886], ["Ga", 0.1667, 0.8333, 0.4886], ["Ga", 0.0, 0.0, 0.4886], ["Ga", 0.1667, 0.3333, 0.4886], ["Ga", 0.3333, 0.6667, 0.4886], ["Ga", 0.3333, 0.1667, 0.4886], ["Ga", 0.5, 0.5, 0.4886], ["Ga", 0.6667, 0.8333, 0.4886], ["Ga", 0.5, 0.0, 0.4886], ["Ga", 0.6667, 0.3333, 0.4886], ["Ga", 0.8333, 0.6667, 0.4886], ["Ga", 0.8333, 0.1667, 0.4886], ["N", 0.1667, 0.6667, 0.4749], ["N", 0.3333, 1.0, 0.4749], ["N", 0.1667, 0.1667, 0.4749], ["N", 0.3333, 0.5, 0.4749], ["N", 0.5, 0.8333, 0.4749], ["N", 0.5, 0.3333, 0.4749], ["N", 0.6667, 0.6667, 0.4749], ["N", 0.8333, 1.0, 0.4749], ["N", 0.6667, 0.1667, 0.4749], ["N", 0.8333, 0.5, 0.4749], ["N", 0.0, 0.8333, 0.4749], ["N", 1.0, 0.3333, 0.4749], ["Ga", 0.1667, 0.6667, 0.4331], ["Ga", 0.3333, 1.0, 0.4331], ["Ga", 0.1667, 0.1667, 0.4331], ["Ga", 0.3333, 0.5, 0.4331], ["Ga", 0.5, 0.8333, 0.4331], ["Ga", 0.5, 0.3333, 0.4331], ["Ga", 0.6667, 0.6667, 0.4331], ["Ga", 0.8333, 1.0, 0.4331], ["Ga", 0.6667, 0.1667, 0.4331], ["Ga", 0.8333, 0.5, 0.4331], ["Ga", 0.0, 0.8333, 0.4331], ["Ga", 1.0, 0.3333, 0.4331], ["N", 0.0, 0.5, 0.4194], ["N", 0.1667, 0.8333, 0.4194], ["N", 0.0, 0.0, 0.4194], ["N", 0.1667, 0.3333, 0.4194], ["N", 0.3333, 0.6667, 0.4194], ["N", 0.3333, 0.1667, 0.4194], ["N", 0.5, 0.5, 0.4194], ["N", 0.6667, 0.8333, 0.4194], ["N", 0.5, 0.0, 0.4194], ["N", 0.6667, 0.3333, 0.4194], ["N", 0.8333, 0.6667, 0.4194], ["N", 0.8333, 0.1667, 0.4194], ["Ga", 0.0, 0.5, 0.3776], ["Ga", 0.1667, 0.8333, 0.3776], ["Ga", 0.0, 0.0, 0.3776], ["Ga", 0.1667, 0.3333, 0.3776], ["Ga", 0.3333, 0.6667, 0.3776], ["Ga", 0.3333, 0.1667, 0.3776], ["Ga", 0.5, 0.5, 0.3776], ["Ga", 0.6667, 0.8333, 0.3776], ["Ga", 0.5, 0.0, 0.3776], ["Ga", 0.6667, 0.3333, 0.3776], ["Ga", 0.8333, 0.6667, 0.3776], ["Ga", 0.8333, 0.1667, 0.3776], ["N", 0.1667, 0.6667, 0.3639], ["N", 0.3333, 1.0, 0.3639], ["N", 0.1667, 0.1667, 0.3639], ["N", 0.3333, 0.5, 0.3639], ["N", 0.5, 0.8333, 0.3639], ["N", 0.5, 0.3333, 0.3639], ["N", 0.6667, 0.6667, 0.3639], ["N", 0.8333, 1.0, 0.3639], ["N", 0.6667, 0.1667, 0.3639], ["N", 0.8333, 0.5, 0.3639], ["N", 0.0, 0.8333, 0.3639], ["N", 1.0, 0.3333, 0.3639], ["H", 0.3333, 1.0, 0.3421], ["H", 0.1667, 0.1667, 0.3421], ["H", 0.3333, 0.5, 0.3421], ["H", 0.5, 0.8333, 0.3421], ["H", 0.6667, 0.6667, 0.3421], ["H", 0.6667, 0.1667, 0.3421], ["H", 0.8333, 0.5, 0.3421], ["H", 0.0, 0.8333, 0.3421], ["H", 1.0, 0.3333, 0.3421], ["Ga", 0.9968, 0.5007, 0.0016], ["Ga", 0.1659, 0.8349, 0.0009], ["Ga", 0.997, 0.9969, 0.0002], ["Ga", 0.1661, 0.3343, 0.0003], ["Ga", 0.3289, 0.6658, 0.9973], ["Ga", 0.3298, 0.1671, 0.0017], ["Ga", 0.4945, 0.4993, 0.0038], ["Ga", 0.6585, 0.8264, 0.9984], ["Ga", 0.4962, 0.0026, 0.9987], ["Ga", 0.6666, 0.3387, 0.0009], ["Ga", 0.8306, 0.6682, 0.0015], ["Ga", 0.8325, 0.1659, 0.0078], ["N", 0.1665, 0.668, 0.0135], ["N", 0.3325, 0.0027, 0.0144], ["N", 0.1626, 0.1661, 0.0136], ["N", 0.3279, 0.5017, 0.0146], ["N", 0.4959, 0.8347, 0.0118], ["N", 0.498, 0.3318, 0.0145], ["N", 0.6629, 0.6662, 0.0148], ["N", 0.8259, 0.9947, 0.0137], ["N", 0.6657, 0.1698, 0.0128], ["N", 0.8305, 0.5011, 0.0146], ["N", 0.9992, 0.8329, 0.0145], ["N", 0.999, 0.3328, 0.0149], ["Ga", 0.168, 0.6676, 0.0553], ["Ga", 0.3332, 0.0001, 0.0558], ["Ga", 0.1661, 0.1667, 0.0556], ["Ga", 0.3322, 0.5009, 0.0559], ["Ga", 0.4991, 0.8329, 0.0545], ["Ga", 0.4997, 0.3329, 0.0563], ["Ga", 0.6668, 0.6672, 0.0562], ["Ga", 0.8322, 0.997, 0.0562], ["Ga", 0.6645, 0.1668, 0.0562], ["Ga", 0.8332, 0.5005, 0.0561], ["Ga", 0.0005, 0.8332, 0.0559], ["Ga", 0.0018, 0.3349, 0.0568], ["N", 0.0, 0.5, 0.0692], ["N", 0.1667, 0.8333, 0.0692], ["N", 0.0, 0.0, 0.0692], ["N", 0.1667, 0.3333, 0.0692], ["N", 0.3333, 0.6667, 0.0692], ["N", 0.3333, 0.1667, 0.0692], ["N", 0.5, 0.5, 0.0692], ["N", 0.6667, 0.8333, 0.0692], ["N", 0.5, 0.0, 0.0692], ["N", 0.6667, 0.3333, 0.0692], ["N", 0.8333, 0.6667, 0.0692], ["N", 0.8333, 0.1667, 0.0692], ["Ga", 0.0, 0.5, 0.111], ["Ga", 0.1667, 0.8333, 0.111], ["Ga", 0.0, 0.0, 0.111], ["Ga", 0.1667, 0.3333, 0.111], ["Ga", 0.3333, 0.6667, 0.111], ["Ga", 0.3333, 0.1667, 0.111], ["Ga", 0.5, 0.5, 0.111], ["Ga", 0.6667, 0.8333, 0.111], ["Ga", 0.5, 0.0, 0.111], ["Ga", 0.6667, 0.3333, 0.111], ["Ga", 0.8333, 0.6667, 0.111], ["Ga", 0.8333, 0.1667, 0.111], ["N", 0.1667, 0.6667, 0.1247], ["N", 0.3333, 1.0, 0.1247], ["N", 0.1667, 0.1667, 0.1247], ["N", 0.3333, 0.5, 0.1247], ["N", 0.5, 0.8333, 0.1247], ["N", 0.5, 0.3333, 0.1247], ["N", 0.6667, 0.6667, 0.1247], ["N", 0.8333, 1.0, 0.1247], ["N", 0.6667, 0.1667, 0.1247], ["N", 0.8333, 0.5, 0.1247], ["N", 0.0, 0.8333, 0.1247], ["N", 1.0, 0.3333, 0.1247], ["Ga", 0.1667, 0.6667, 0.1665], ["Ga", 0.3333, 1.0, 0.1665], ["Ga", 0.1667, 0.1667, 0.1665], ["Ga", 0.3333, 0.5, 0.1665], ["Ga", 0.5, 0.8333, 0.1665], ["Ga", 0.5, 0.3333, 0.1665], ["Ga", 0.6667, 0.6667, 0.1665], ["Ga", 0.8333, 1.0, 0.1665], ["Ga", 0.6667, 0.1667, 0.1665], ["Ga", 0.8333, 0.5, 0.1665], ["Ga", 0.0, 0.8333, 0.1665], ["Ga", 1.0, 0.3333, 0.1665], ["N", 0.0, 0.5, 0.1802], ["N", 0.1667, 0.8333, 0.1802], ["N", 0.0, 0.0, 0.1802], ["N", 0.1667, 0.3333, 0.1802], ["N", 0.3333, 0.6667, 0.1802], ["N", 0.3333, 0.1667, 0.1802], ["N", 0.5, 0.5, 0.1802], ["N", 0.6667, 0.8333, 0.1802], ["N", 0.5, 0.0, 0.1802], ["N", 0.6667, 0.3333, 0.1802], ["N", 0.8333, 0.6667, 0.1802], ["N", 0.8333, 0.1667, 0.1802], ["Ga", 0.0, 0.5, 0.222], ["Ga", 0.1667, 0.8333, 0.222], ["Ga", 0.0, 0.0, 0.222], ["Ga", 0.1667, 0.3333, 0.222], ["Ga", 0.3333, 0.6667, 0.222], ["Ga", 0.3333, 0.1667, 0.222], ["Ga", 0.5, 0.5, 0.222], ["Ga", 0.6667, 0.8333, 0.222], ["Ga", 0.5, 0.0, 0.222], ["Ga", 0.6667, 0.3333, 0.222], ["Ga", 0.8333, 0.6667, 0.222], ["Ga", 0.8333, 0.1667, 0.222], ["N", 0.1667, 0.6667, 0.2357], ["N", 0.3333, 1.0, 0.2357], ["N", 0.1667, 0.1667, 0.2357], ["N", 0.3333, 0.5, 0.2357], ["N", 0.5, 0.8333, 0.2357], ["N", 0.5, 0.3333, 0.2357], ["N", 0.6667, 0.6667, 0.2357], ["N", 0.8333, 1.0, 0.2357], ["N", 0.6667, 0.1667, 0.2357], ["N", 0.8333, 0.5, 0.2357], ["N", 0.0, 0.8333, 0.2357], ["N", 1.0, 0.3333, 0.2357], ["H", 0.3333, 1.0, 0.2575], ["H", 0.1667, 0.1667, 0.2575], ["H", 0.3333, 0.5, 0.2575], ["H", 0.5, 0.8333, 0.2575], ["H", 0.6667, 0.6667, 0.2575], ["H", 0.6667, 0.1667, 0.2575], ["H", 0.8333, 0.5, 0.2575], ["H", 0.0, 0.8333, 0.2575], ["H", 1.0, 0.3333, 0.2575], ["O", 0.3466, 0.0266, 0.6867], ["N", 0.7266, 0.7085, 0.7984], ["La", 0.0442, 0.3563, 0.865], ["La", 0.6821, 0.6846, 0.6705], ["O", 0.0261, 0.9825, 0.6397], ["La", 0.3847, 0.9179, 0.824], ["O", 0.5223, 0.4838, 0.9146], ["Ta", 0.7594, 0.4952, 0.8524], ["O", 0.2743, 0.7223, 0.86], ["O", 0.3709, 0.9015, 0.9095], ["O", 0.1258, 0.5348, 0.7509], ["Ta", 0.552, 0.3908, 0.7239], ["O", 0.5011, 0.4836, 0.6414], ["O", 0.3131, 0.1405, 0.6387], ["O", 0.2097, 0.1721, 0.811], ["N", 0.9922, 0.4858, 0.9623], ["O", 0.118, 0.2818, 0.6355], ["N", 0.8403, 0.6327, 0.6431], ["O", 0.4907, 0.0399, 0.9607], ["La", 0.9996, 0.8219, 0.8034], ["O", 0.9476, 0.6142, 0.8448], ["N", 0.3251, 0.634, 0.956], ["O", 0.4159, 0.6733, 0.7882], ["O", 0.3339, 0.8128, 0.7306], ["O", 0.1921, 0.0158, 0.9139], ["La", 0.2869, 0.4504, 0.6645], ["O", 0.5667, 0.0716, 0.8531], ["La", 0.4661, 0.3052, 0.7985], ["La", 0.0195, 0.1551, 0.7863], ["Ta", 0.4994, 0.3399, 0.9403], ["O", 0.3365, 0.1844, 0.9602], ["O", 0.1782, 0.2837, 0.7475], ["N", 0.1155, 0.6243, 0.9112], ["La", 0.4868, 0.0408, 0.7431], ["O", 0.0173, 0.5089, 0.6384], ["O", 0.4592, 0.6568, 0.6924], ["O", 0.9934, 0.5652, 0.6969], ["La", 0.9424, 0.1094, 0.6639], ["La", 0.1641, 0.5576, 0.8012], ["O", 0.8361, 0.9716, 0.9112], ["O", 0.7001, 0.3819, 0.82], ["O", 0.9988, 0.3177, 0.915], ["Ta", 0.2517, 0.1663, 0.8501], ["O", 0.5631, 0.7861, 0.8363], ["La", 0.9458, 0.3624, 0.7234], ["La", 0.6564, 0.1345, 0.8941], ["O", 0.0481, 0.3119, 0.6913], ["N", 0.9674, 0.9788, 0.9611], ["La", 0.0923, 0.8267, 0.8789], ["Ta", 0.3038, 0.7072, 0.898], ["La", 0.8711, 0.5496, 0.9292], ["Ta", 0.8278, 0.8382, 0.9393], ["Ta", 0.6164, 0.8101, 0.7968], ["O", 0.8324, 0.9161, 0.6975], ["Ta", 0.0049, 0.6498, 0.6596], ["La", 0.5243, 0.2291, 0.663], ["La", 0.3779, 0.6314, 0.7384], ["O", 0.6389, 0.2848, 0.716], ["Ta", 0.1232, 0.4753, 0.939], ["N", 0.6274, 0.0028, 0.7087], ["La", 0.4633, 0.8636, 0.6678], ["O", 0.676, 0.8564, 0.6423], ["O", 0.4652, 0.4729, 0.9647], ["N", 0.6379, 0.777, 0.9578], ["O", 0.8292, 0.1538, 0.8626], ["O", 0.1359, 0.1012, 0.6916], ["O", 0.2412, 0.464, 0.8375], ["N", 0.26, 0.998, 0.85], ["N", 0.0944, 0.9948, 0.7548], ["O", 0.391, 0.1999, 0.7432], ["O", 0.3397, 0.6565, 0.6396], ["La", 0.7876, 0.9032, 0.8612], ["O", 0.2815, 0.5146, 0.904], ["O", 0.7622, 0.3933, 0.885], ["O", 0.8262, 0.6761, 0.9624], ["O", 0.1979, 0.8692, 0.962], ["O", 0.6594, 0.3714, 0.96], ["O", 0.8973, 0.6676, 0.7612], ["O", 0.154, 0.3354, 0.9608], ["O", 0.5085, 0.7393, 0.9027], ["O", 0.9727, 0.3219, 0.8094], ["O", 0.587, 0.9601, 0.783], ["Ta", 0.7483, 0.9587, 0.7272], ["O", 0.8678, 0.1289, 0.7473], ["La", 0.0836, 0.1543, 0.925], ["Ta", 0.202, 0.1446, 0.7309], ["N", 0.5571, 0.0732, 0.6393], ["O", 0.4197, 0.3605, 0.6966], ["O", 0.4962, 0.1243, 0.7928], ["O", 0.1309, 0.2003, 0.8752], ["Ta", 0.4799, 0.631, 0.938], ["La", 0.727, 0.1683, 0.8149], ["La", 0.0976, 0.7499, 0.7325], ["O", 0.4809, 0.1972, 0.9156], ["O", 0.8915, 0.7572, 0.9098], ["O", 0.6943, 0.616, 0.8605], ["N", 0.1697, 0.8206, 0.641], ["N", 0.4328, 0.3235, 0.8497], ["La", 0.4469, 0.5399, 0.8618], ["O", 0.7009, 0.5743, 0.7149], ["O", 0.9737, 0.8966, 0.8478], ["O", 0.1739, 0.7734, 0.7959], ["Ta", 0.1795, 0.9771, 0.6637], ["Ta", 0.7169, 0.6533, 0.7594], ["Ta", 0.3277, 0.0033, 0.9375], ["N", 0.5478, 0.4726, 0.7606], ["N", 0.6497, 0.7849, 0.7498], ["O", 0.8049, 0.9856, 0.8098], ["O", 0.0511, 0.8203, 0.6881]]}, "structure_after_r2scan": {"lattice_angstrom": [[9.567, 5.524, 0.0], [-9.567, 5.524, 0.0], [0.0, 0.0, 46.797]], "sites_fractional": [["Ga", 0.0014, 0.5006, 0.5997], ["Ga", 0.172, 0.8307, 0.6003], ["Ga", 0.007, 0.9933, 0.6007], ["Ga", 0.1641, 0.3254, 0.5983], ["Ga", 0.3338, 0.6655, 0.6011], ["Ga", 0.3312, 0.1627, 0.5984], ["Ga", 0.503, 0.4955, 0.6024], ["Ga", 0.6652, 0.8359, 0.6035], ["Ga", 0.5122, 0.0169, 0.5999], ["Ga", 0.6612, 0.3061, 0.6003], ["Ga", 0.8321, 0.6588, 0.6032], ["Ga", 0.8368, 0.1655, 0.5909], ["N", 0.169, 0.6642, 0.5855], ["N", 0.336, 0.9985, 0.5856], ["N", 0.1654, 0.1606, 0.5847], ["N", 0.3354, 0.4963, 0.5872], ["N", 0.5016, 0.8387, 0.5879], ["N", 0.5028, 0.3293, 0.5868], ["N", 0.6677, 0.6679, 0.5887], ["N", 0.8384, 0.9967, 0.5876], ["N", 0.6746, 0.1623, 0.5801], ["N", 0.8266, 0.4889, 0.5875], ["N", 0.9996, 0.825, 0.5865], ["N", 0.0022, 0.3354, 0.5849], ["Ga", 0.1676, 0.6671, 0.5444], ["Ga", 0.3333, 0.9992, 0.5443], ["Ga", 0.1664, 0.1654, 0.5437], ["Ga", 0.3346, 0.5003, 0.5451], ["Ga", 0.5004, 0.8346, 0.5455], ["Ga", 0.5007, 0.3335, 0.5448], ["Ga", 0.6672, 0.6667, 0.546], ["Ga", 0.8337, 0.9966, 0.5441], ["Ga", 0.6658, 0.1666, 0.5407], ["Ga", 0.8316, 0.4983, 0.5454], ["Ga", 0.9998, 0.8312, 0.545], ["Ga", 0.002, 0.3362, 0.543], ["N", 0.0, 0.5, 0.5304], ["N", 0.1667, 0.8333, 0.5304], ["N", 0.0, 0.0, 0.5304], ["N", 0.1667, 0.3333, 0.5304], ["N", 0.3333, 0.6667, 0.5304], ["N", 0.3333, 0.1667, 0.5304], ["N", 0.5, 0.5, 0.5304], ["N", 0.6667, 0.8333, 0.5304], ["N", 0.5, 0.0, 0.5304], ["N", 0.6667, 0.3333, 0.5304], ["N", 0.8333, 0.6667, 0.5304], ["N", 0.8333, 0.1667, 0.5304], ["Ga", 0.0, 0.5, 0.4886], ["Ga", 0.1667, 0.8333, 0.4886], ["Ga", 0.0, 0.0, 0.4886], ["Ga", 0.1667, 0.3333, 0.4886], ["Ga", 0.3333, 0.6667, 0.4886], ["Ga", 0.3333, 0.1667, 0.4886], ["Ga", 0.5, 0.5, 0.4886], ["Ga", 0.6667, 0.8333, 0.4886], ["Ga", 0.5, 0.0, 0.4886], ["Ga", 0.6667, 0.3333, 0.4886], ["Ga", 0.8333, 0.6667, 0.4886], ["Ga", 0.8333, 0.1667, 0.4886], ["N", 0.1667, 0.6667, 0.4749], ["N", 0.3333, 1.0, 0.4749], ["N", 0.1667, 0.1667, 0.4749], ["N", 0.3333, 0.5, 0.4749], ["N", 0.5, 0.8333, 0.4749], ["N", 0.5, 0.3333, 0.4749], ["N", 0.6667, 0.6667, 0.4749], ["N", 0.8333, 1.0, 0.4749], ["N", 0.6667, 0.1667, 0.4749], ["N", 0.8333, 0.5, 0.4749], ["N", 0.0, 0.8333, 0.4749], ["N", 1.0, 0.3333, 0.4749], ["Ga", 0.1667, 0.6667, 0.4331], ["Ga", 0.3333, 1.0, 0.4331], ["Ga", 0.1667, 0.1667, 0.4331], ["Ga", 0.3333, 0.5, 0.4331], ["Ga", 0.5, 0.8333, 0.4331], ["Ga", 0.5, 0.3333, 0.4331], ["Ga", 0.6667, 0.6667, 0.4331], ["Ga", 0.8333, 1.0, 0.4331], ["Ga", 0.6667, 0.1667, 0.4331], ["Ga", 0.8333, 0.5, 0.4331], ["Ga", 0.0, 0.8333, 0.4331], ["Ga", 1.0, 0.3333, 0.4331], ["N", 0.0, 0.5, 0.4194], ["N", 0.1667, 0.8333, 0.4194], ["N", 0.0, 0.0, 0.4194], ["N", 0.1667, 0.3333, 0.4194], ["N", 0.3333, 0.6667, 0.4194], ["N", 0.3333, 0.1667, 0.4194], ["N", 0.5, 0.5, 0.4194], ["N", 0.6667, 0.8333, 0.4194], ["N", 0.5, 0.0, 0.4194], ["N", 0.6667, 0.3333, 0.4194], ["N", 0.8333, 0.6667, 0.4194], ["N", 0.8333, 0.1667, 0.4194], ["Ga", 0.0, 0.5, 0.3776], ["Ga", 0.1667, 0.8333, 0.3776], ["Ga", 0.0, 0.0, 0.3776], ["Ga", 0.1667, 0.3333, 0.3776], ["Ga", 0.3333, 0.6667, 0.3776], ["Ga", 0.3333, 0.1667, 0.3776], ["Ga", 0.5, 0.5, 0.3776], ["Ga", 0.6667, 0.8333, 0.3776], ["Ga", 0.5, 0.0, 0.3776], ["Ga", 0.6667, 0.3333, 0.3776], ["Ga", 0.8333, 0.6667, 0.3776], ["Ga", 0.8333, 0.1667, 0.3776], ["N", 0.1667, 0.6667, 0.3639], ["N", 0.3333, 1.0, 0.3639], ["N", 0.1667, 0.1667, 0.3639], ["N", 0.3333, 0.5, 0.3639], ["N", 0.5, 0.8333, 0.3639], ["N", 0.5, 0.3333, 0.3639], ["N", 0.6667, 0.6667, 0.3639], ["N", 0.8333, 1.0, 0.3639], ["N", 0.6667, 0.1667, 0.3639], ["N", 0.8333, 0.5, 0.3639], ["N", 0.0, 0.8333, 0.3639], ["N", 1.0, 0.3333, 0.3639], ["H", 0.3333, 1.0, 0.3421], ["H", 0.1667, 0.1667, 0.3421], ["H", 0.3333, 0.5, 0.3421], ["H", 0.5, 0.8333, 0.3421], ["H", 0.6667, 0.6667, 0.3421], ["H", 0.6667, 0.1667, 0.3421], ["H", 0.8333, 0.5, 0.3421], ["H", 0.0, 0.8333, 0.3421], ["H", 1.0, 0.3333, 0.3421], ["Ga", 0.9969, 0.5015, 0.0007], ["Ga", 0.1661, 0.836, 0.9998], ["Ga", 0.9964, 0.9965, 0.9991], ["Ga", 0.1653, 0.3341, 0.9994], ["Ga", 0.3283, 0.6649, 0.9962], ["Ga", 0.3294, 0.1672, 0.0009], ["Ga", 0.4942, 0.4995, 0.0034], ["Ga", 0.6579, 0.8259, 0.9973], ["Ga", 0.4954, 0.003, 0.998], ["Ga", 0.6668, 0.3395, 0.0001], ["Ga", 0.8303, 0.6682, 0.0006], ["Ga", 0.8326, 0.1666, 0.0069], ["N", 0.1672, 0.6694, 0.013], ["N", 0.3321, 0.0032, 0.0142], ["N", 0.1622, 0.166, 0.0133], ["N", 0.3272, 0.5013, 0.0143], ["N", 0.4956, 0.8346, 0.0113], ["N", 0.4979, 0.3319, 0.0143], ["N", 0.6628, 0.6665, 0.0145], ["N", 0.8253, 0.9948, 0.0132], ["N", 0.6654, 0.1702, 0.0126], ["N", 0.8304, 0.5016, 0.0144], ["N", 0.9993, 0.8331, 0.0141], ["N", 0.9991, 0.3333, 0.0147], ["Ga", 0.1681, 0.6679, 0.0547], ["Ga", 0.3329, 0.0001, 0.0554], ["Ga", 0.166, 0.1667, 0.0551], ["Ga", 0.3318, 0.5009, 0.0555], ["Ga", 0.499, 0.8328, 0.0539], ["Ga", 0.4996, 0.3328, 0.0559], ["Ga", 0.6668, 0.6673, 0.0557], ["Ga", 0.832, 0.9969, 0.0556], ["Ga", 0.6645, 0.1669, 0.0557], ["Ga", 0.8331, 0.5007, 0.0556], ["Ga", 0.0005, 0.8332, 0.0553], ["Ga", 0.0019, 0.335, 0.0563], ["N", 0.0, 0.5, 0.0692], ["N", 0.1667, 0.8333, 0.0692], ["N", 0.0, 0.0, 0.0692], ["N", 0.1667, 0.3333, 0.0692], ["N", 0.3333, 0.6667, 0.0692], ["N", 0.3333, 0.1667, 0.0692], ["N", 0.5, 0.5, 0.0692], ["N", 0.6667, 0.8333, 0.0692], ["N", 0.5, 0.0, 0.0692], ["N", 0.6667, 0.3333, 0.0692], ["N", 0.8333, 0.6667, 0.0692], ["N", 0.8333, 0.1667, 0.0692], ["Ga", 0.0, 0.5, 0.111], ["Ga", 0.1667, 0.8333, 0.111], ["Ga", 0.0, 0.0, 0.111], ["Ga", 0.1667, 0.3333, 0.111], ["Ga", 0.3333, 0.6667, 0.111], ["Ga", 0.3333, 0.1667, 0.111], ["Ga", 0.5, 0.5, 0.111], ["Ga", 0.6667, 0.8333, 0.111], ["Ga", 0.5, 0.0, 0.111], ["Ga", 0.6667, 0.3333, 0.111], ["Ga", 0.8333, 0.6667, 0.111], ["Ga", 0.8333, 0.1667, 0.111], ["N", 0.1667, 0.6667, 0.1247], ["N", 0.3333, 1.0, 0.1247], ["N", 0.1667, 0.1667, 0.1247], ["N", 0.3333, 0.5, 0.1247], ["N", 0.5, 0.8333, 0.1247], ["N", 0.5, 0.3333, 0.1247], ["N", 0.6667, 0.6667, 0.1247], ["N", 0.8333, 1.0, 0.1247], ["N", 0.6667, 0.1667, 0.1247], ["N", 0.8333, 0.5, 0.1247], ["N", 0.0, 0.8333, 0.1247], ["N", 1.0, 0.3333, 0.1247], ["Ga", 0.1667, 0.6667, 0.1665], ["Ga", 0.3333, 1.0, 0.1665], ["Ga", 0.1667, 0.1667, 0.1665], ["Ga", 0.3333, 0.5, 0.1665], ["Ga", 0.5, 0.8333, 0.1665], ["Ga", 0.5, 0.3333, 0.1665], ["Ga", 0.6667, 0.6667, 0.1665], ["Ga", 0.8333, 1.0, 0.1665], ["Ga", 0.6667, 0.1667, 0.1665], ["Ga", 0.8333, 0.5, 0.1665], ["Ga", 0.0, 0.8333, 0.1665], ["Ga", 1.0, 0.3333, 0.1665], ["N", 0.0, 0.5, 0.1802], ["N", 0.1667, 0.8333, 0.1802], ["N", 0.0, 0.0, 0.1802], ["N", 0.1667, 0.3333, 0.1802], ["N", 0.3333, 0.6667, 0.1802], ["N", 0.3333, 0.1667, 0.1802], ["N", 0.5, 0.5, 0.1802], ["N", 0.6667, 0.8333, 0.1802], ["N", 0.5, 0.0, 0.1802], ["N", 0.6667, 0.3333, 0.1802], ["N", 0.8333, 0.6667, 0.1802], ["N", 0.8333, 0.1667, 0.1802], ["Ga", 0.0, 0.5, 0.222], ["Ga", 0.1667, 0.8333, 0.222], ["Ga", 0.0, 0.0, 0.222], ["Ga", 0.1667, 0.3333, 0.222], ["Ga", 0.3333, 0.6667, 0.222], ["Ga", 0.3333, 0.1667, 0.222], ["Ga", 0.5, 0.5, 0.222], ["Ga", 0.6667, 0.8333, 0.222], ["Ga", 0.5, 0.0, 0.222], ["Ga", 0.6667, 0.3333, 0.222], ["Ga", 0.8333, 0.6667, 0.222], ["Ga", 0.8333, 0.1667, 0.222], ["N", 0.1667, 0.6667, 0.2357], ["N", 0.3333, 1.0, 0.2357], ["N", 0.1667, 0.1667, 0.2357], ["N", 0.3333, 0.5, 0.2357], ["N", 0.5, 0.8333, 0.2357], ["N", 0.5, 0.3333, 0.2357], ["N", 0.6667, 0.6667, 0.2357], ["N", 0.8333, 1.0, 0.2357], ["N", 0.6667, 0.1667, 0.2357], ["N", 0.8333, 0.5, 0.2357], ["N", 0.0, 0.8333, 0.2357], ["N", 1.0, 0.3333, 0.2357], ["H", 0.3333, 1.0, 0.2575], ["H", 0.1667, 0.1667, 0.2575], ["H", 0.3333, 0.5, 0.2575], ["H", 0.5, 0.8333, 0.2575], ["H", 0.6667, 0.6667, 0.2575], ["H", 0.6667, 0.1667, 0.2575], ["H", 0.8333, 0.5, 0.2575], ["H", 0.0, 0.8333, 0.2575], ["H", 1.0, 0.3333, 0.2575], ["O", 0.3575, 0.0458, 0.6855], ["N", 0.7318, 0.7341, 0.8], ["La", 0.0433, 0.3649, 0.8638], ["La", 0.6933, 0.7112, 0.6738], ["O", 0.0266, 0.9923, 0.6404], ["La", 0.3907, 0.9191, 0.8233], ["O", 0.5226, 0.4836, 0.9143], ["Ta", 0.7751, 0.512, 0.8478], ["O", 0.2718, 0.7218, 0.8592], ["O", 0.3654, 0.8979, 0.909], ["O", 0.1189, 0.5488, 0.7523], ["Ta", 0.5649, 0.4044, 0.7266], ["O", 0.5019, 0.4788, 0.642], ["O", 0.3119, 0.1506, 0.6379], ["O", 0.1856, 0.1511, 0.8106], ["N", 0.9902, 0.4866, 0.9617], ["O", 0.122, 0.2932, 0.636], ["N", 0.8416, 0.6508, 0.6441], ["O", 0.4891, 0.0406, 0.9603], ["La", 0.03, 0.8795, 0.8009], ["O", 0.9624, 0.6356, 0.8386], ["N", 0.3233, 0.6314, 0.9552], ["O", 0.426, 0.7217, 0.7861], ["O", 0.3382, 0.8144, 0.7226], ["O", 0.197, 0.0224, 0.912], ["La", 0.2893, 0.4581, 0.6654], ["O", 0.5664, 0.0991, 0.8512], ["La", 0.4548, 0.2865, 0.7981], ["La", 0.0409, 0.2053, 0.7832], ["Ta", 0.4976, 0.3403, 0.9403], ["O", 0.3353, 0.1848, 0.96], ["O", 0.2156, 0.3306, 0.7472], ["N", 0.1122, 0.6184, 0.9098], ["La", 0.4876, 0.0476, 0.7396], ["O", 0.016, 0.5251, 0.6386], ["O", 0.461, 0.6709, 0.6922], ["O", 0.9935, 0.5825, 0.697], ["La", 0.9511, 0.1238, 0.6668], ["La", 0.1488, 0.5835, 0.8017], ["O", 0.836, 0.9679, 0.91], ["O", 0.698, 0.3892, 0.8176], ["O", 0.9907, 0.3171, 0.9146], ["Ta", 0.2292, 0.1489, 0.8498], ["O", 0.579, 0.8462, 0.8316], ["La", 0.9363, 0.3783, 0.7217], ["La", 0.6598, 0.1492, 0.8912], ["O", 0.0579, 0.3357, 0.691], ["N", 0.9666, 0.9785, 0.9602], ["La", 0.0928, 0.8237, 0.8771], ["Ta", 0.3028, 0.7045, 0.8971], ["La", 0.869, 0.5473, 0.9277], ["Ta", 0.8282, 0.8373, 0.9382], ["Ta", 0.6354, 0.8405, 0.7924], ["O", 0.8362, 0.9317, 0.7006], ["Ta", 0.0068, 0.6666, 0.6598], ["La", 0.5233, 0.2704, 0.6621], ["La", 0.3767, 0.6309, 0.7393], ["O", 0.6553, 0.3018, 0.7179], ["Ta", 0.1188, 0.4736, 0.938], ["N", 0.6384, 0.0186, 0.7065], ["La", 0.4513, 0.8591, 0.6712], ["O", 0.6705, 0.866, 0.6427], ["O", 0.4646, 0.4741, 0.9646], ["N", 0.6378, 0.7774, 0.9569], ["O", 0.8291, 0.1565, 0.8605], ["O", 0.1521, 0.1271, 0.6903], ["O", 0.2386, 0.4718, 0.8336], ["N", 0.2557, 0.9896, 0.8475], ["N", 0.1039, 0.0367, 0.7535], ["O", 0.4002, 0.2105, 0.7434], ["O", 0.3404, 0.6635, 0.64], ["La", 0.7896, 0.9137, 0.8582], ["O", 0.2762, 0.5087, 0.9028], ["O", 0.7847, 0.4116, 0.8802], ["O", 0.8245, 0.6752, 0.9618], ["O", 0.1967, 0.8724, 0.9611], ["O", 0.6592, 0.3719, 0.9597], ["O", 0.9125, 0.7005, 0.7623], ["O", 0.1498, 0.3334, 0.9603], ["O", 0.5037, 0.7322, 0.9013], ["O", 0.9661, 0.3492, 0.8099], ["O", 0.6408, 0.9961, 0.7691], ["Ta", 0.7488, 0.9793, 0.7299], ["O", 0.894, 0.1604, 0.743], ["La", 0.0779, 0.1535, 0.9235], ["Ta", 0.2207, 0.1802, 0.7296], ["N", 0.5856, 0.1532, 0.6316], ["O", 0.4238, 0.3789, 0.7005], ["O", 0.5015, 0.1147, 0.7905], ["O", 0.1261, 0.2092, 0.8746], ["Ta", 0.4797, 0.6306, 0.9373], ["La", 0.731, 0.1764, 0.8135], ["La", 0.1066, 0.763, 0.7331], ["O", 0.4834, 0.1989, 0.9157], ["O", 0.8917, 0.7536, 0.9093], ["O", 0.6891, 0.613, 0.8573], ["N", 0.1759, 0.8339, 0.6411], ["N", 0.4072, 0.3086, 0.8481], ["La", 0.4364, 0.5245, 0.8602], ["O", 0.7076, 0.5855, 0.7161], ["O", 0.9905, 0.9274, 0.8491], ["O", 0.1888, 0.8097, 0.7892], ["Ta", 0.1863, 0.9923, 0.6639], ["Ta", 0.7252, 0.6648, 0.7623], ["Ta", 0.3279, 0.0051, 0.9362], ["N", 0.567, 0.4752, 0.7645], ["N", 0.6523, 0.7826, 0.7481], ["O", 0.8282, 0.0138, 0.8051], ["O", 0.0575, 0.8378, 0.6881]]}, "definitions": "The barrier for holes is the channel's valence edge less the insulator's, and that for electrons is the insulator's conduction edge less the channel's. By our own rule, the glass's valence edge passes over one filled level for every 20 anions, which in oxides usually puts it 0.2 to 0.7 eV under the highest, and with nitrogen can put it further. Its conduction edge passes over up to as many empty levels that are spread over fewer than ten atoms.", "run_times": ["r²SCAN and HSE06 on the channel's crystal (4 atoms): 11 s on 16 vCPUs (Intel Xeon).", "melt, quench and vibrations of the glass with PET-MAD, 6 runs (95 atoms): 1,304 to 1,550 s each on 4 vCPUs (AMD EPYC, Intel Xeon).", "r²SCAN relaxation of the glass in the DFT code, 6 runs (95 atoms): 236 to 1,063 s each on 16 vCPUs (Intel Xeon).", "levels of the glass in the DFT code, once with HSE06 and twice with dielectric-dependent PBE0, 6 runs (95 atoms): 405 to 642 s each on 16 vCPUs (Intel Xeon).", "melt and quench of the insulator on the channel with PET-MAD, 10 runs (277 atoms): 941 to 5,891 s each on 16 vCPUs (AMD EPYC, Intel Xeon).", "r²SCAN relaxation of the stack in the DFT code, 10 runs (367 atoms): 528 to 1,351 s each on 16 vCPUs (Intel Xeon)."]}